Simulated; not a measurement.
{"series": "Binding of HO₂⁻, to give Cd(II) with n × peroxide, at a net charge of +2 − n", "what_changes": "the number of ligands, n", "about": "These values are gathered from the members' own records, and the series may have further members that aren't given here. A pair of members is compared in the methods that have both. The methods disagree on it if two put it in opposite orders, each by more than any stated margin, and it's otherwise too close to tell if one is within that margin. Signs are counted likewise. A percentage is null where the mean size is within the margin. Agreement between methods doesn't show that they're right.", "quantities": [{"quantity": "log₁₀ K of binding, with 12 outer waters", "methods_and_checks": ["Single points in def2-TZVPD and SMD water, with any CCSD(T) in a local approximation (DLPNO) and near its basis limit, on B3LYP-D4's structures and vibrations of the lowest forms that a learned potential proposed, at 25 °C. Any CCSD(T) has ωB97M-V's outer waters. All methods share their arrangements, which scatter by about 6 kJ/mol a solute, so small differences between members may be chance. Against 553 binding constants that were measured, or follow from measured constants, ωB97M-V's values with 12 outer waters were 2.5 powers of ten off on average (50% of their mean size), with a mean error of +1.8. The other methods' average misses were: PBE0-D3(BJ) 3.3, r²SCAN-D4 2.9, CCSD(T) 2.5 (on 131). Between like-charged cases that differ only in the ion or the ligand, the 2741 changes were off by 67% of their measured mean size, and 92% of the 1754 of a power of ten or more had the right sign. Within one oxidation state, the 2708 changes were off by 67% of their measured mean size, and 92% of the 1736 of a power of ten or more had the right sign. The check of ωB97M-V, whose marks were 2 powers of ten, 50% and 85%, was missed."], "members": [{"member": "n = 1", "note": "[Cd(H₂O)₇]²⁺ + HO₂⁻ ⇌ [Cd(HO₂)(H₂O)₅]⁺ + 2 H₂O. Its record lists a doubt.", "ωB97M-V": 3.6, "PBE0-D3(BJ)": 5.6, "r²SCAN-D4": 3.9, "CCSD(T)": 5.3}, {"member": "n = 2", "note": "[Cd(HO₂)(H₂O)₅]⁺ + HO₂⁻ ⇌ [Cd(HO₂)₂(H₂O)₅]. Its record lists a doubt.", "ωB97M-V": 1.6, "PBE0-D3(BJ)": -0.6, "r²SCAN-D4": 1.0}, {"member": "n = 3", "note": "[Cd(HO₂)₂(H₂O)₅] + HO₂⁻ ⇌ [Cd(HO₂)₃(H₂O)₂]⁻ + 3 H₂O.", "ωB97M-V": -3.4, "PBE0-D3(BJ)": 0.1, "r²SCAN-D4": -3.8}], "agreement": {"margin": 0.5, "all methods": {"on_each_member's_sign": {"agree": 1, "disagree": 1, "too_close_to_tell": 1}, "on_each_pair's_order": {"agree": 2, "disagree": 1}}, "PBE0-D3(BJ) against ωB97M-V": {"on_each_member's_sign": {"agree": 1, "disagree": 1, "too_close_to_tell": 1}, "on_each_pair's_order": {"agree": 2, "disagree": 1}, "mean_difference": 1.1, "mean_absolute_difference_as_percent_of_the_mean_size": 89.5, "mean_absolute_difference_in_changes_between_members_as_percent_of_their_mean_size": 81.4}, "r²SCAN-D4 against ωB97M-V": {"on_each_member's_sign": {"agree": 3, "disagree": 0}, "on_each_pair's_order": {"agree": 3, "disagree": 0}, "mean_difference": -0.233, "mean_absolute_difference_as_percent_of_the_mean_size": 15.1, "mean_absolute_difference_in_changes_between_members_as_percent_of_their_mean_size": 12.9}}}, {"quantity": "log₁₀ K of binding, with no outer waters", "methods_and_checks": ["Single points in def2-TZVPD and SMD water, with any CCSD(T) in a local approximation (DLPNO) and near its basis limit, on B3LYP-D4's structures and vibrations of the lowest forms that a learned potential proposed, at 25 °C. Each species' form was chosen by ωB97M-V, allowing for outer waters, and so needn't be its lowest without them, or in another method. Against 553 binding constants that were measured, or follow from measured constants, ωB97M-V's values with no outer waters were 9.3 powers of ten off on average (185% of their mean size), with a mean error of +9.3. The other methods' average misses were: PBE0-D3(BJ) 10.0, r²SCAN-D4 10.1, LC-ωPBE-D3(BJ) 10.4, CCSD(T) 9.1 (on 188). Between like-charged cases that differ only in the ion or the ligand, the 2741 changes were off by 121% of their measured mean size, and 93% of the 1754 of a power of ten or more had the right sign. Within one oxidation state, the 2708 changes were off by 120% of their measured mean size, and 93% of the 1736 of a power of ten or more had the right sign. The check of ωB97M-V, whose marks were 2 powers of ten, 50% and 85%, was missed."], "members": [{"member": "n = 1", "note": "[Cd(H₂O)₇]²⁺ + HO₂⁻ ⇌ [Cd(HO₂)(H₂O)₅]⁺ + 2 H₂O. Its record lists a doubt.", "ωB97M-V": 9.7, "PBE0-D3(BJ)": 11.1, "r²SCAN-D4": 10.7, "LC-ωPBE-D3(BJ)": 10.6, "CCSD(T)": 11.4}, {"member": "n = 2", "note": "[Cd(HO₂)(H₂O)₅]⁺ + HO₂⁻ ⇌ [Cd(HO₂)₂(H₂O)₄] + H₂O. Its record lists a doubt.", "ωB97M-V": 6.7, "PBE0-D3(BJ)": 6.9, "r²SCAN-D4": 8.2, "LC-ωPBE-D3(BJ)": 6.1, "CCSD(T)": 7.5}, {"member": "n = 3", "note": "[Cd(HO₂)₂(H₂O)₄] + HO₂⁻ ⇌ [Cd(HO₂)₃(H₂O)₂]⁻ + 2 H₂O.", "ωB97M-V": 6.7, "PBE0-D3(BJ)": 7.9, "r²SCAN-D4": 7.5, "LC-ωPBE-D3(BJ)": 7.5, "CCSD(T)": 7.7}], "agreement": {"margin": 0.5, "all methods": {"on_each_member's_sign": {"agree": 3, "disagree": 0}, "on_each_pair's_order": {"agree": 2, "disagree": 1}}, "PBE0-D3(BJ) against ωB97M-V": {"on_each_member's_sign": {"agree": 3, "disagree": 0}, "on_each_pair's_order": {"agree": 2, "disagree": 0, "too_close_to_tell": 1}, "mean_difference": 0.933, "mean_absolute_difference_as_percent_of_the_mean_size": 12.1, "mean_absolute_difference_in_changes_between_members_as_percent_of_their_mean_size": 40.0}, "r²SCAN-D4 against ωB97M-V": {"on_each_member's_sign": {"agree": 3, "disagree": 0}, "on_each_pair's_order": {"agree": 2, "disagree": 0, "too_close_to_tell": 1}, "mean_difference": 1.1, "mean_absolute_difference_as_percent_of_the_mean_size": 14.3, "mean_absolute_difference_in_changes_between_members_as_percent_of_their_mean_size": 23.3}, "LC-ωPBE-D3(BJ) against ωB97M-V": {"on_each_member's_sign": {"agree": 3, "disagree": 0}, "on_each_pair's_order": {"agree": 2, "disagree": 0, "too_close_to_tell": 1}, "mean_difference": 0.367, "mean_absolute_difference_as_percent_of_the_mean_size": 10.0, "mean_absolute_difference_in_changes_between_members_as_percent_of_their_mean_size": 50.0}, "CCSD(T) against ωB97M-V": {"on_each_member's_sign": {"agree": 3, "disagree": 0}, "on_each_pair's_order": {"agree": 2, "disagree": 0, "too_close_to_tell": 1}, "mean_difference": 1.17, "mean_absolute_difference_as_percent_of_the_mean_size": 15.2, "mean_absolute_difference_in_changes_between_members_as_percent_of_their_mean_size": 30.0}}}, {"quantity": "the product's shortest bond from the centre to that ligand, in Å", "methods_and_checks": ["B3LYP-D4 in C-PCM water, with no outer waters. Each species' form was chosen by ωB97M-V, allowing for outer waters, and so needn't be its lowest without them, or in another method."], "members": [{"member": "n = 1", "note": "In [Cd(HO₂)(H₂O)₅]⁺.", "B3LYP-D4": 2.213}, {"member": "n = 2", "note": "In [Cd(HO₂)₂(H₂O)₄].", "B3LYP-D4": 2.199}, {"member": "n = 3", "note": "In [Cd(HO₂)₃(H₂O)₂]⁻.", "B3LYP-D4": 2.218}]}]}